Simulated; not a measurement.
{"formula": "Ir2HfAl", "space_group": "P4/mmm", "property": "optical response and colour of a metal", "method": {"name": "r²SCAN", "program": "dft", "known_error": "In our tests on 21 metals, its reflectance near 633 nm missed the measured one by 4 percentage points in the median, but by 19 to 28 in copper, TiN and AuAl₂, and in an earlier test by 38 in VN."}, "notes": ["The spectrum is that of independent particles, without local fields or spin–orbit coupling. The free electrons' damping isn't calculated, but taken as 0.1 eV. The transitions between bands are smeared by 0.1 eV, and their lifetimes, which would smooth peaks and dips, are left out.", "A reflectance is a flat surface's at normal incidence, and the colour is that of its mirror reflection in daylight. They and ε are means over polarisations. The film is free-standing and has that mean ε, and the sunlight is AM1.5G. The sphere is far smaller than the wavelength, and a value for a range is a mean over photon energy. The dip is the lowest clear local minimum from 390 to 750 nm, and its place is only rough.", "The lowest plasmon is taken as the first energy at which ε₁ rises through zero with an ε₂ under 2, or under 5 if that zero is sharp. The strongest peak of energy loss can lie far higher. Over 8 eV ε₁ often grazes zero, so the plasmon can be many eV wide, and another zero could have counted. Its energy hasn't been tested against measurement."], "caution": "Some of these results are doubtful; see the notes after them.", "values": {"unscreened_plasma_energy_of_free_electrons_eV": 5.14, "least_unscreened_plasma_energy_over_polarisations_eV": 1.97, "polarisation_of_plasmon_and_onset": "along c", "lowest_plasmon_eV": 18.11, "interband_onset_eV": null, "reflectance_percent": {"450 nm": 42, "550 nm": 43, "633 nm": 49, "650 nm": 50}, "permittivity_at_633_nm": {"ε1": 6.8, "ε2": 12}, "dip_in_reflectance": {"wavelength_nm": 480, "reflectance_percent": 40}, "interband_ε2": {"0.5 eV": 6.6, "0.75 eV": 7.6, "1 eV": 9.5, "1.25 eV": 23, "1.5 eV": 18, "2 eV": 11, "3 eV": 21, "5 eV": 13}, "colour_CIELAB": {"L*": 72, "a*": 5, "b*": 2, "C*": 5}, "sunlight_absorbed_by_an_opaque_piece_percent": 45, "daylight_through_a_10_nm_film_percent": 34, "width_of_hyperbolic_range_eV": 0.76, "absorption_of_a_small_sphere_in_water_um2_per_um3": {"400 to 700 nm": 12, "700 to 1350 nm": 3.8}, "mean_interband_ε2_from_800_to_2500_nm": 13}, "structure": {"cell": {"a": 4.211, "c": 3.508}, "sites": [["Ir", "2e", 0, 0.5, 0.5], ["Hf", "1a", 0, 0, 0], ["Al", "1c", 0.5, 0.5, 0]], "relaxed_in": "r²SCAN", "starting_structure": "a calculated one from the Alexandria database"}, "ground_state": {"method": "r²SCAN", "program": "dft", "energy_above_hull_meV_per_atom": 52, "magnetic_order": "none"}, "notes_on_the_results": {"notes": ["The free electrons' plasma energy is 5.14 eV (2.0 across c and 8.5 along c). The plasmon is given for light polarised along c, where the crystal conducts best. That polarisation's ε₁ first rises through zero at 2.37 eV, but with an ε₂ of 5.9 that is too damped to count as a plasmon. The lowest zero that is sharp, or has little loss, is the plasmon at 18.11 eV.", "Up to 8 eV, the mean ε₂ of the transitions between bands has local peaks of 24 at 1.3 eV and 21 at 3.0 eV. For light polarised along c, the ε₂ of the transitions between bands is already over 1 at 0.3 eV, the lowest energy that is looked at, so no onset is given. A clear window, in which it stays under 1 just above the plasmon, is looked for only where the plasmon lies under 5 eV.", "At 633 nm, by axis, ε is 14 + 14i across c and −6.5 + 7.5i along c. Depending on the polarisation, it reflects 43% across c and 61% along c, a contrast of 18 points.", "Between 0.5 and 5 eV, a small sphere of it in water absorbs with its most prominent peak at 2.23 eV, where its cross-section for each volume is 16 μm² per μm³ and ε is −2.0 + 6.3i for the polarisation that absorbs most. By 5 eV that cross-section has risen further, to 35. The sphere's plasmon needs ε₁ near −3.5 and a small ε₂.", "From 0.48 eV to 1.24 eV the crystal is hyperbolic: ε₁ is negative for one polarisation and positive for another, and in both larger in size than ε₂. The loss matters least at 0.68 eV, where ε is 24 + 8.4i across c and −137 + 28i along c. Its lower end is set by the positive ε₁, and just beyond it ε is 11 + 12i across c. Its upper end is set by the positive ε₁, and just beyond it ε is 30 + 32i across c.", "Its free electrons move almost only along one direction. Such a metal often opens a gap by a Peierls distortion, which needs a larger cell or less symmetry than the relaxation allows.", "The remaining notes are on the crystal's structure and ground state.", "The crystal lies 52 meV per atom above another structure of this formula, one from OQMD in space group I4/mmm."]}, "run_times": {"this_property": ["r²SCAN single point with independent-particle optics (4 atoms, 900 k-points, 225-point k-mesh for the optics, 68 bands, k·p interpolation between the k-points): 44 s on 4 vCPUs (Intel Xeon)."]}}